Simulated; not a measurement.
{"formula": "CrNi15Sb4", "space_group": "P4/mmm", "property": "orbital make-up of the electronic states", "method": {"name": "r²SCAN, with Löwdin's projections of the states", "program": "our DFT code", "known_error": "In our tests on 61 crystals, our DFT code and VASP agreed within 0.05 eV on a centre and 1 point on a share nine times in ten, but another choice of orbitals often changes a share by 10 to 60% of itself, and typically moves a centre by 0.1 eV, or by 0.3 for an early metal's d and 0.7 for a metal's p."}, "notes": ["Our DFT code projects the states on free atoms' orbitals, made orthogonal by Löwdin's method, and our own script averages over energy, so counts and shares are approximate.", "A shell's centre is the mean energy of the middle 80% of its filled states, over all its element's atoms, and its marks are the means around their 10% and 90% points. Its count includes its share of the bonds, so a formally empty shell has one too.", "Energies are from the Fermi level, and states are counted down to −12 eV, or −17 for Cr 3d, Sb 5s and Sb 5p. A shell may have gaps between its marks, so its centre is a mean and needn't be a level. Weight in a distant band can pull a mark far out, and the centre too.", "Densities of states are of both spins, and are converged to about 5%, except beside narrow peaks and in dips. Those at the Fermi level are averaged over about 0.1 eV, so beside a steep edge they take in its tail.", "The rest of the states lies in shells that aren't named, such as most elements' outer s, or in no orbital, as between the atoms. Most metals' empty p shells aren't projected on, so their neighbours' counts and shares take in part of that weight.", "These states are calculated without spin–orbit coupling, which would split Sb 5p.", "The remaining notes are on the crystal's structure and ground state.", "r²SCAN puts the magnetic metals Cr, Fe and Co too low in energy beside many of their compounds, so one that has been made can seem unstable, most of all where that element is among its competing phases.", "r²SCAN can give a metal moments that are too large, or that the real one lacks, and can choose the wrong order."], "caution": "The crystal's structure or ground state is in some doubt; see the notes after the results.", "values": {"filled_shells": {"Cr 3d": {"electrons_per_atom": 5.1, "centre_eV": -2.27, "lower_mark_eV": -4.3, "upper_mark_eV": -0.3}, "Ni 3d": {"electrons_per_atom": 8.9, "centre_eV": -2.05, "lower_mark_eV": -3.9, "upper_mark_eV": -0.7}, "Sb 5s": {"electrons_per_atom": 1.6, "centre_eV": -11.11, "lower_mark_eV": -12.8, "upper_mark_eV": -4.7}, "Sb 5p": {"electrons_per_atom": 3.6, "centre_eV": -5.5, "lower_mark_eV": -7.6, "upper_mark_eV": -2.5}}, "states_at_the_fermi_level_per_eV_per_atom": 0.75, "mean_states_per_eV_per_atom_in_ranges_from_the_fermi_level": {"−1.5 to 0 eV": 1.73, "−0.3 to 0 eV": 0.82, "0 to 0.3 eV": 0.86, "0 to 1.5 eV": 0.51}, "shares_at_the_fermi_level_percent": {"Ni 3d": 73, "Cr 3d": 12, "Sb 5p": 10, "the rest": 4}, "states_at_the_fermi_level_per_eV_per_atom_of_its_element": {"Cr 3d": 1.77, "Ni 3d": 0.73, "Sb 5s": 0.018, "Sb 5p": 0.39}}, "structure": {"cell": {"a": 3.672, "c": 18.198}, "sites": [["Cr", "1a", 0, 0, 0], ["Ni", "1c", 0.5, 0.5, 0], ["Ni", "2e", 0, 0.5, 0.5], ["Ni", "2h", 0.5, 0.5, 0.197], ["Ni", "2h", 0.5, 0.5, 0.3988], ["Ni", "4i", 0, 0.5, 0.0929], ["Ni", "4i", 0, 0.5, 0.2966], ["Sb", "2g", 0, 0, 0.1926], ["Sb", "2g", 0, 0, 0.3977]], "relaxed_in": "r²SCAN", "starting_structure": "a calculated one from the Alexandria database"}, "ground_state": {"method": "r²SCAN", "program": "our DFT code", "energy_above_hull_meV_per_atom": 38, "magnetic_order": "ferromagnetic", "kind_of_order_is_decided_in_this_method": false}, "notes_on_the_results": {"notes": ["Within 1.5 eV of the Fermi level the density of states, per eV and atom and averaged over about 0.1 eV, is highest (3.68) at the lower end of that range. Within 1.5 eV of the Fermi level it is lowest (0.35) at +1.05 eV.", "The remaining notes are on the crystal's structure and ground state.", "The magnetic order is undecided, since the lowest states are too close to rank with confidence."]}, "run_times": {"this_property": ["Our DFT code, r²SCAN single point with density of states (20 atoms, 300 k-points, 1,296-point k-mesh for the density of states, spin-polarised): 4.5 min on 16 vCPUs (Intel Xeon)."]}}